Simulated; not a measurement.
{"formula": "GaAlN2", "space_group": "P3m1", "property": "barrier to an ion's migration", "of": {"ion": "Al", "charge": 3, "mechanism": "vacancy", "path": "the easiest"}, "method": {"name": "HSE06 in a supercell, on paths from nudged elastic bands in the learned potential PET-MAD", "program": "The DFT code, with UPET 0.3.1 and ASE 3.30 for the paths", "known_error": "In our tests on 21 barriers of charged defects in insulators, nearly all of them vacancies, HSE06 missed the measured one by 0.16 eV on average and was too low in 17, where r²SCAN missed by 0.13 eV; none of those had a charge of over 2, for which supercells err more."}, "notes": ["The barrier is the least energy, above the lowest form of one isolated vacancy, at which the hops that were found join into an endless path. The energy to make the vacancy, its binding to other defects, and zero-point motion are left out.", "The potential's own figures come from structures that the learned potential PET-MAD relaxed and DFT didn't. The potential was trained on r²SCAN, and has no notion of charge.", "HSE06 samples the supercell's whole zone with one special k-point.", "Within one search, any second potential only recalculates the energies, with no atom moved, and its figures aren't given here.", "Fixed settings of the search for hops, unless a run says otherwise: BFGS relaxes the defect's forms to 0.015 eV/Å or for 150 steps, whichever comes first. Each hop is first relaxed halfway along, in up to 5 of the roomiest ways past the atoms in between. Only hops that may bear on a barrier, and a few more, get a band, by one of those ways. Another way gets one only if its middle lies below that band's top, so a lower way can be missed. A band starts with 5 to 9 images between its ends, and has springs of 1 eV/Å² and the improved tangent. FIRE moves it to 0.3 eV/Å or for 25 steps, and then, with its top image climbing and looser limits for the others, to 0.04 eV/Å or for 80 steps. A band that passes a resting place is split there. A top image that hasn't settled is then moved on its own, by BFGS. A hop is given up if its ends relax to other places, if over 0.12 eV/Å is left on its top image, or if an atom jumps over 2.2 Å between images. In a larger cell BFGS relaxes each form and saddle to 0.01 eV/Å or for 110 steps, with a saddle kept from moving along its unstable mode, or along its band if none is found. It counts as lost there if its fastest atom's distance to one of its 4 nearest neighbours changes by over 0.3 Å. Any band still running 120 minutes into the search is stopped, and so is any relaxation at 180 minutes.", "Fixed settings of the denser bands in PET-MAD: up to 12 hops that still have no saddle, and may decide the easiest path or the barrier that was asked for, get such bands from two starts, and keep the lower. Those have 7 to 35 images between their ends, whatever number the run has set, and springs of 5 eV/Å². FIRE moves them whole for up to 250 steps, and only then do their top images climb, by BFGS. They are given up 220 minutes into the search, and in this potential the search's other two limits on time are 180 minutes longer than usual.", "Fixed settings of DFT's correction of a hop: it takes up to 10 quasi-Newton steps, which start from the potential's force constants and move no atom over 0.2 Å. They end once the next is predicted to change the energy by under 0.02 eV, or 0.06 after the last that is allowed, and that change is added. A saddle whose first forces reach 0.15 eV/Å (rms) is also tested by a step off it, if any step is left. HSE06 takes its own such steps after the semilocal functional's, from that one's geometry and force constants wherever it has settled the cell.", "The remaining notes are on the crystal's structure and ground state.", "The gap in r²SCAN is typically 20 to 30% too narrow, by our tests."], "caution": "Some of these results are doubtful; see the notes after them.", "structure": {"cell": {"a": 3.143, "c": 5.093}, "sites": [["Ga", "1a", 0, 0, 0], ["Al", "1b", "1/3", "2/3", 0.498], ["N", "1a", 0, 0, 0.3851], ["N", "1b", "1/3", "2/3", 0.8698]], "relaxed_in": "r²SCAN", "starting_structure": "a calculated one from the Materials Project"}, "values": {"barrier_eV": 2.39, "path_crosses_the_crystal": "in the ab plane", "hops_calculated_in_DFT": [{"between": "two Al sites", "length_Å": 3.14, "direction": "along a", "saddle_above_the_lowest_form_eV": 2.39}], "neighbours_of_the_moving_ion": {"at_the_limiting_saddle": "1 N at 1.77 Å, 4 more N at 2.15 to 2.26 Å and 1 Al at 2.58 Å", "nearest_other_atom_there": "Ga at 2.73 Å", "nearest_N_there_had_they_not_moved": "1.54 Å", "nearest_N_when_it_is_on_its_lattice_site": "4 at 1.90 Å"}, "by_the_learned_potential_alone": {"barrier_without_size_correction_eV": null, "energies_along_the_limiting_hop_without_size_correction_eV": [0.0, 0.12, 0.64, 1.12, 0.97, 1.23, 1.43, 1.28, 0.98, 1.12, 0.73, 0.2, 0.0], "limiting_hop_bows_by_Å": 0.5}}, "ground_state": {"method": "r²SCAN", "program": "dft", "energy_above_hull_meV_per_atom": 8, "magnetic_order": "none"}, "notes_on_the_results": {"notes": ["The supercell has 72 atoms and repeats every 9.4 Å, with the crystal's lattice held. The vacancy is made by removing Al³⁺, against a uniform background charge, so no polaron goes with it. A real vacancy may take a lower charge than that. The lattice is r²SCAN's, and HSE06's own could give another barrier. The potential has no notion of charge, so its own energies may be those of another charge.", "The barrier isn't corrected for the strain between the defect and its periodic copies, which is often worth 0.1 eV. The potential's correction, from a cell of 216 atoms (13.9 Å), wasn't applied, since the potential misses HSE06's energy for a form or saddle here by over 0.2 eV. With the larger cell's energies, the potential's own barrier would go from 1.43 to 2.13 eV. No elastic band was run there, and its forms and saddles were only relaxed again, so one of them may have turned into another. By a sum over point charges, the charge's interaction with its copies makes the barrier too high by about 2.1 eV divided by the static permittivity, which wasn't calculated.", "In the potential, and before any correction for the cell's size, the limiting hop has a resting place on the way, 0.46 eV below the saddle.", "For comparison, r²SCAN by the DFT code puts the limiting saddle 2.36 eV above the same form of the vacancy, in the same supercell, where HSE06 has 2.39.", "On the vacancy and the saddle as r²SCAN had relaxed them, HSE06 found forces of 0.05 and 0.07 eV/Å (rms), for which the change from relaxing, under 0.02 eV, was only estimated.", "The potential's own barrier has no value, since the top of a hop that may decide the barrier changes from 1.43 to 2.13 eV between supercells of 72 and 216 atoms. Taken as they stand, its energies give 1.43 eV in this supercell.", "The search follows a limited number of forms and hops, and can miss a lower path. Of 3 candidate hops, 1 was followed to a saddle."]}, "run_times": {"this_property": ["HSE06 single point (4 atoms, 75 k-points): 4 s on 16 vCPUs (AMD EPYC).", "r²SCAN single point, 3 runs: from 3 s (4 atoms, 75 k-points) to 18 s (71 atoms, 1 k-point, charged cell) on 4 vCPUs, summing to 38 s.", "The learned potential PET-MAD, relaxations and nudged elastic bands for a vacancy's hops, then single points of the smaller cell in PET-OMat (71 atoms, at least 1 path, minima and saddles relaxed again with 215 atoms): 2.2 min on 16 vCPUs (Intel Xeon).", "The learned potential PET-MAD, finite-difference Hessian to precondition DFT's steps, 2 runs (71 atoms): 95 s to 1.7 min each on 4 vCPUs (AMD EPYC).", "r²SCAN single point, 8 runs (71 atoms, 1 k-point, charged cell): 15 to 18 s each on 4 vCPUs (AMD EPYC), summing to 2.2 min.", "HSE06 single point, 2 runs (71 atoms, 1 k-point, charged cell): 23 to 29 s each on 16 vCPUs (AMD EPYC).", "Together these used 75 vCPU-minutes."]}}